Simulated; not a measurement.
{"formula": "Ca2Ni15Al2", "space_group": "R-3m", "property": "magnetocrystalline anisotropy and orbital moments", "method": {"name": "r²SCAN with spin–orbit coupling, in the projected form, by second variation, summed by tetrahedra, without the spins' canting", "program": "dft", "known_error": "On 20 ferromagnetic metals in our tests, given their measured structures and orders, it had the measured easy direction for 16 and the anisotropy constant within a factor of two for 10, but another order can reverse its sign. r²SCAN has no unique form for spins that can tilt. On 60 random magnets with small cells, in the DFT code but with smearing, older PAW data and coarser k-meshes, the spin–orbit part in its multicollinear form, which we trust less, differed from the projected form's by a median of 21%, and had the other sign for 6."}, "notes": ["The anisotropy field is 2K/M, the magnetic hardness is √(K/μ₀M²), and the bound on the energy product is for a coercivity as large as that field.", "The anisotropy is for 0 K, and includes the dipolar energy. We haven't tested the orbital moments against measurements.", "An element's sites are numbered as they come in the structure.", "The remaining notes are on the crystal's structure and ground state.", "r²SCAN can give a metal moments that are too large, or that the real one lacks, and can choose the wrong order."], "values": {"anisotropy_constant_MJ_per_m3": 0.28, "anisotropy_energy_meV_per_magnetic_atom": 0.028, "easy_axis": "c", "direction_is_clear_of_the_k_point_error": true, "anisotropy_field_T": 2.4, "magnetic_hardness_parameter": 2.03, "bound_on_the_energy_product_kJ_per_m3": 17, "spin_magnetisation_T": 0.29, "orbital_moments_μB": {"spins along c": {"Ni1": 0.027, "Ni2": 0.037, "Ni3": 0.03}, "spins along a": {"Ni1": 0.028, "Ni2": 0.039, "Ni3": 0.033}}}, "structure": {"cell": {"a": 8.268, "c": 12.151}, "sites": [["Ca", "6c", 0, 0, 0.3516], ["Ni", "9d", 0.5, 0, 0.5], ["Ni", "18f", 0.2904, 0, 0], ["Ni", "18h", 0.1635, 0.8365, 0.1789], ["Al", "6c", 0, 0, 0.1042]], "relaxed_in": "r²SCAN", "starting_structure": "a calculated one from the Alexandria database"}, "ground_state": {"method": "r²SCAN", "program": "dft", "energy_above_hull_meV_per_atom": 68, "magnetic_order": "ferromagnetic"}, "notes_on_the_results": {"notes": ["Spin–orbit coupling is added to the collinear state by second variation. In r²SCAN the spin moments within atomic spheres are Ca −0.05, Ni1 0.44, Ni2 0.52, Ni3 0.46, Al −0.03 μB.", "The easy axis is c. Spins at right angles to it, along a, cost 0.0279 meV per magnetic atom more, so K = 0.279 MJ/m³, to within about 0.078 from the k-points and how they are summed.", "In meV per magnetic atom, the energy along a less that along c is made of +0.042 from spin–orbit coupling in second variation with smearing, −0.016 from removing the smearing and +0.001 from the dipolar fields between the atoms (without a sample's shape). Half the change in each element's spin–orbit energy is Ca +0.000, Ni +0.042, Al +0.000. That splits what two elements cause together equally between them, and would add up to the first part if second order were exact.", "Orbital moments are means over a site's atoms, projected on orthogonalised (Löwdin) atomic orbitals, in second variation, and positive where parallel to the atom's spin.", "The dipolar part is summed over the spin density of the run without spin–orbit coupling. It leaves out each atom's field on itself, taking an atom to be all the points that lie nearest to it.", "In its projected form, r²SCAN sees the spin density only along the direction that is being tested, so a tilt of the spins away from that direction has no exchange field. Symmetry lets the spins cant when they lie along some of these directions. The projected form leaves out the energy of that canting, which can exceed the whole anisotropy, and reverse its sign.", "The finest k-mesh has 4,725 points. The directions' energies are summed on it by tetrahedra, which have no smearing but converge more slowly with the k-mesh. The density, the spin and orbital moments and the elements' shares have a Gaussian smearing of 0.1 eV. The PAW data and the cutoff, of 528 eV, are the defaults of the DFT code."]}, "run_times": {"this_property": ["r²SCAN single point (19 atoms, 175 k-points, spin-polarised): 42 s on 8 vCPUs (Intel Xeon).", "NumPy and SciPy, dipolar sum over the spin density: 14 s on 8 vCPUs (Intel Xeon).", "r²SCAN single point with force-theorem magnetic anisotropy, continued from the converged state, 2 runs (19 atoms, 175 k-points, spin-polarised): 7.8 min (1,400-point k-mesh for the non-self-consistent bands) and 19 min (4,725-point k-mesh for the non-self-consistent bands) on 8 vCPUs (Intel Xeon).", "Together these used 3.7 vCPU-hours."]}}